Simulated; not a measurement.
{"molecule": "NbF4(OtBu)", "what": "The cross section and rate for the ionisation of (tert-butoxo)tetrafluoroniobium by electrons, with its polarisability, in the gas", "formula": "C4H9F4NbO", "ligands": {"OtBu": "tert-butoxo"}, "about": "Each species is calculated as one molecule in vacuum, in its lowest form found. Molecules are chosen to fill series, and some have never been made.", "series": ["The ions of NbF4X, in the gas"], "method": {"structure": "The lowest form found of the neutral, a singlet, from starts that the learned potential OrbMol-v2 proposed. It was relaxed in ωB97X-D3(BJ), in PySCF.", "cross_section": "The binary-encounter-Bethe (BEB) model of Kim and Rudd (Phys. Rev. A 50, 3954), a formula with no fitted constant, on the binding and kinetic energies of Hartree–Fock orbitals from PySCF 2.15.1. Those are in def2-TZVP. The level with the largest share (92%) of the orbital that ωB97X-D3(BJ)'s ion lacks is moved to ωB97M-V's vertical ionisation energy, as is any that lies above that, and the others keep Hartree–Fock's energies, which are often too deep. The rates depend strongly on those levels, so they're rougher than the peak. It's the total over all the ions that a collision gives, but leaves out excitation followed by autoionisation. Orbitals of like energies are listed together. Atoms beyond Ne have that basis uncontracted, and SBKJC core potentials, after Huo and Kim (Chem. Phys. Lett. 319, 576). Ionisation from those cores is left out.", "on_G₀W₀'s_levels": "The same sum, on ωB97X-D3(BJ)'s orbitals in that basis, with their binding energies from PySCF's G₀W₀ (density-fitted, by analytic continuation), and with no level moved. Each estimates a band of the photoelectron spectrum, without spin–orbit coupling, though beyond about 20 eV a real band often breaks up into satellites. Levels that DFT puts deeper than 40 eV only keep DFT's energies, and are marked so. A level's make-up is Löwdin's, in the free atoms' orbitals.", "dipole_and_polarisability": "ωB97M-V without its VV10 term, in PySCF, with all electrons in x2c-TZVPPall and diffuse functions. The polarisability is the electronic part alone, from the dipole in small static fields."}, "checks_against_measurements": ["On 1 measured peak cross section of a transition metal's compound, BEB on Hartree–Fock's levels is off by 0.30 Å² (2.0%), but that is too few to judge. BEB on G₀W₀'s levels is off by 9.7%.", "The rates, and the cross sections away from the peak, aren't checked.", "On 23 measured first photoelectron bands of transition metals' compounds (mostly closed shells), G₀W₀ is off by a mean of 0.25 eV (2.6%) and at most 0.7 eV, which passes the limit of 5% that was set beforehand. Their deeper levels aren't checked.", "On 16 measured polarisabilities (of hydrides, halides, three metallocenes and OsO4), ωB97M-V is off by a mean of 0.31 Å³ (3.6%), which passes the limit of 6% that was set beforehand, as do its trends. It had no case like this one, so this counts as unchecked."], "doubts": ["Some of these results are doubtful; see the notes after them."], "vertical_ionisation_energy_eV": {"ωB97M-V": 11.66, "PBE0-D3(BJ)": 11.39, "r²SCAN-D4": 11.07, "B2GP-PLYP-D3(BJ)": 11.79}, "Hartree–Fock_orbitals_[binding_eV,kinetic_eV,electrons]": [[13.4, 44.5, 4, "moved to the ionisation energy"], [14.8, 29.6, 2], [14.9, 37.4, 4], [15.4, 38.0, 2], [16.1, 37.0, 4], [16.5, 88.9, 2], [17.0, 83.4, 6], [17.2, 75.4, 2], [17.6, 83.2, 2], [17.8, 44.4, 2], [17.8, 72.1, 2], [17.9, 58.1, 2], [18.8, 57.6, 4], [19.2, 69.5, 6], [19.9, 78.1, 2], [22.1, 46.6, 2], [26.4, 35.1, 4], [29.9, 42.5, 2], [37.4, 71.3, 2], [41.3, 106.3, 4], [42.6, 104.7, 4], [51.6, 47.8, 6], [80.7, 31.3, 2], [306.7, 435.9, 8], [561.2, 794.4, 2], [715.2, 1013.4, 8]], "BEB_cross_section_Å²": {"12 eV": 0.0488, "15 eV": 0.531, "20 eV": 3.02, "30 eV": 8.74, "50 eV": 14.6, "70 eV": 16.8, "100 eV": 17.5, "200 eV": 15.3, "500 eV": 9.71, "1000 eV": 6.08}, "its_peak": {"eV": 99, "Å²": 17.5}, "BEB_rate_coefficient_for_Maxwellian_electrons_m³_per_s": {"kT = 2 eV": {"value": 9.6e-17, "with_the_methods'_highest_and_lowest_ionisation_energies": [9.1e-17, 1.3e-16]}, "kT = 3 eV": {"value": 1.2e-15, "with_the_methods'_highest_and_lowest_ionisation_energies": [1.2e-15, 1.4e-15]}, "kT = 5 eV": {"value": 1.1e-14, "with_the_methods'_highest_and_lowest_ionisation_energies": [1.1e-14, 1.2e-14]}, "kT = 10 eV": {"value": 8.3e-14, "with_the_methods'_highest_and_lowest_ionisation_energies": [8.2e-14, 8.6e-14]}}, "on_G₀W₀'s_levels": {"G₀W₀_levels_[binding_eV,kinetic_eV,electrons,make-up]": [[12.1, 52.7, 4, "44% C 2p, 32% O 2p"], [13.7, 41.2, 4, "44% C 2p, 28% H 1s"], [13.9, 54.0, 2, "39% F 2p, 35% C 2p"], [14.0, 68.0, 2, "61% F 2p, 22% C 2p"], [14.3, 60.6, 2, "43% F 2p, 26% C 2p"], [14.4, 88.8, 2, "94% F 2p"], [14.5, 79.1, 2, "87% F 2p"], [14.6, 71.8, 4, "72% F 2p"], [14.9, 70.2, 2, "70% F 2p"], [15.0, 46.1, 2, "38% C 2p, 27% F 2p"], [15.0, 56.3, 2, "46% F 2p, 28% C 2p"], [15.3, 74.8, 2, "84% F 2p"], [15.9, 57.1, 4, "48% F 2p, 29% C 2p"], [16.2, 75.0, 2, "79% F 2p"], [16.6, 48.9, 2, "29% C 2p, 23% F 2p"], [16.6, 68.8, 2, "77% F 2p, 22% Nb 4d"], [16.7, 43.9, 2, "34% C 2p, 21% O 2p"], [17.0, 78.0, 2, "76% F 2p"], [17.2, 40.6, 2, "48% C 2p"], [19.7, 48.4, 2, "31% O 2p, 20% C 2s"], [23.4, 35.9, 4, "47% C 2s, 31% H 1s"], [25.9, 44.7, 2, "53% C 2s"], [31.5, 70.7, 2, "61% O 2s"], [35.2, 109.2, 4, "92% F 2s"], [36.1, 105.9, 4, "86% F 2s"], [45.5, 46.3, 6, "92% Nb 4p", "DFT's"], [70.4, 31.2, 2, "97% Nb 4s", "DFT's"], [280.6, 435.5, 8, "99% C 1s", "DFT's"], [524.6, 793.8, 2, "100% O 1s", "DFT's"], [673.5, 1012.9, 8, "100% F 1s", "DFT's"]], "BEB_cross_section_Å²": {"15 eV": 0.685, "20 eV": 4.49, "30 eV": 11.1, "50 eV": 17.6, "70 eV": 19.9, "100 eV": 20.5, "200 eV": 17.7, "500 eV": 11.1, "1000 eV": 6.95}, "its_peak": {"eV": 95, "Å²": 20.6}, "BEB_rate_coefficient_for_Maxwellian_electrons_m³_per_s": {"kT = 2 eV": 1.2e-16, "kT = 3 eV": 1.6e-15, "kT = 5 eV": 1.5e-14, "kT = 10 eV": 1.1e-13}, "agreement": "Its first level, at 12.09 eV, is 4% above ωB97M-V's vertical ionisation energy. Its peak is 17% above that on Hartree–Fock's levels, and its rate at kT = 3 eV is 36% above theirs."}, "in_ωB97M-V": {"dipole_moment_D": 4.93, "mean_polarisability_Å³": 14.2}, "atoms_in_ωB97X-D3(BJ)_Å": "Nb 0.000 0.000 0.000; F -0.270 -1.799 0.401; F 0.800 -0.567 -1.600; F 1.415 1.201 0.176; F -0.335 0.332 1.827; C -2.275 2.893 0.172; C -2.709 1.554 -0.415; C -3.562 0.751 0.562; C -3.379 1.709 -1.774; O -1.493 0.781 -0.651; H -1.607 3.422 -0.525; H -1.750 2.745 1.128; H -3.157 3.525 0.355; H -3.809 -0.235 0.140; H -3.031 0.609 1.515; H -4.502 1.288 0.764; H -2.716 2.238 -2.474; H -3.625 0.723 -2.198; H -4.310 2.286 -1.667", "notes_on_the_results": {"doubts": ["In B2GP-PLYP-D3(BJ), NbF4(OtBu)⁺ at the neutral's structure slid away from the electronic state that it started in."]}, "run_times": ["ωB97X-D3(BJ) relaxations of a neutral species, with its vibrations, and its single points in four functionals and with spin–orbit coupling, and its ions at that structure, its Hartree–Fock orbitals and its dipole in small fields, in PySCF (19 atoms): 1,260 s on 16 vCPUs (Intel Xeon).", "ωB97X-D3(BJ) single points of a neutral and its cation, with the neutral's Hartree–Fock orbitals and G0W0 levels, in PySCF (19 atoms): 150 s on 16 vCPUs (AMD EPYC)."]}